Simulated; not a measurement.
{"formula": "AgMgGaSe3", "space_group": "Cm", "property": "point defect", "of": {"defect": "Ga on Mg's site"}, "method": {"name": "r²SCAN+rVV10 supercell at one k-point, searched from several starting structures in PBEsol, corrected for its size, and set against HSE06's band edges", "program": "VASP 6.6.1, with our DFT code for the band edges and the permittivity, and pydefect 0.10.1 for the correction", "known_error": "This sort of defect wasn't checked systematically, but donors' levels deeper than 0.1 eV were 0.4 eV from measured ones on average, and anion vacancies' 0.6 eV; formation energies were 0.5 eV off for Schottky and Frenkel pairs, nearly all in halides, and a like calculation of neutral oxygen vacancies was 0.8 eV off."}, "notes": ["Charges from +1 to −1 were calculated, in a supercell of 48 atoms whose images lie 10.1 Å apart. There, at one mean-value k-point, away from Γ, VASP relaxed twelve defect structures with PBEsol, and then, with r²SCAN+rVV10, the best at each charge that the defect held. A relaxation stops, often at its first step in the second functional, once it is predicted to gain under 4 meV more in the first or 8 meV in the second, and that gain is counted. One that runs out of steps may have up to 50 meV left. The size correction (after Kumagai and Oba) uses a static permittivity of 8.3 to 9.9 by axis.", "Only the nearest neighbours are listed, so longer bonds may be left out.", "The remaining notes are on the crystal's structure and ground state.", "r²SCAN+rVV10 puts Cu's and Ag's filled d levels too high, so such a compound's gap is typically 0.6 to 1.1 eV too narrow, and can close."], "caution": "Some of these results are doubtful; see the notes after them.", "values": {"host_band_gap_eV": 1.3, "stable_charges": [1, 0], "transition_levels": [{"charges": "+1/0", "above_valence_band_eV": 1.27, "below_conduction_band_eV": 0.03, "kind": "shallow donor"}], "formation_energy_with_fermi_level_at_valence_band_top_eV": {"+1": -0.45, "0": 0.81, "-1": 2.71}, "formation_energy_with_fermi_level_in_mid_gap_eV": 0.2, "growth_for_these_energies": {"favours_the_defect": "most", "chemical_potentials_from_elements_at_0_K_eV": {"Ga": -0.88, "Mg": -2.35}, "in_equilibrium_with": ["the phases into which the crystal would decompose, in its place", "elemental Ag", "solid MgSe from the Materials Project", "solid AgGaSe₂ from the Materials Project", "solid MgGa₂Se₄ (structure by analogy)"]}, "opposite_growth": {"chemical_potentials_from_elements_at_0_K_eV": {"Ga": -1.77, "Mg": -2.88}, "in_equilibrium_with": ["the phases into which the crystal would decompose, in its place", "solid MgSe from the Materials Project", "solid AgGaSe₂ from the Materials Project", "solid MgSe₂ from the Materials Project", "solid Ag₉GaSe₆ from the Materials Project"], "adds_to_formation_energy_eV": 0.37}}, "structure": {"cell": {"a": 13.7, "b": 4.051, "c": 6.013, "beta": 115.65}, "sites": [["Ag", "2a", 0, 0, 0], ["Mg", "2a", 0.3271, 0, 0.3167], ["Ga", "2a", 0.6588, 0, 0.6695], ["Se", "2a", 0.1665, 0, 0.4377], ["Se", "2a", 0.4977, 0, 0.7179], ["Se", "2a", 0.8182, 0, 0.0538]], "relaxed_in": "r²SCAN+rVV10", "starting_structure": "a calculated one, made by putting other elements into a structure from the Materials Project or the Crystallography Open Database and relaxing it with the learned potential PET-OMat"}, "ground_state": {"method": "r²SCAN+rVV10", "program": "our DFT code", "energy_above_hull_meV_per_atom": 37, "magnetic_order": "none"}, "notes_on_the_results": {"notes": ["Aligned by the mean electrostatic potential, HSE06's valence-band top lies 0.36 eV below r²SCAN+rVV10's, and its conduction-band bottom 0.22 eV above r²SCAN+rVV10's, whose gap is 0.71 eV with the supercell's settings. Unless it is said below, a deep level stays put while those edges move, so its depth changes by that edge's shift.", "The level (+1/0) is shallow: no deeper state of its electron was found by a search that began in PBEsol, and a hydrogen-like model with a calculated band mass of 0.16 free-electron masses binds it by roughly 0.028 eV. No negative state was found to be stable in the gap (though the crossing (+1/−1) lies only 0.28 eV inside the conduction band).", "At a charge of +1, it has 4 Se at 2.43 to 2.49 Å, where Mg had 4 Se at 2.53 to 2.60 Å.", "At a charge of −1 it or the atoms near it can rearrange, but the best such structure that was found misses being stable by 0.60 eV where it comes nearest: it has 3 Se at 2.57 to 2.75 Å, 1 Mg at 2.85 Å and 1 Ag at 2.86 Å, where Mg had 4 Se at 2.53 to 2.60 Å (of which 1 Se is now 3.92 Å away), and lies 1.7 Å off the site.", "These energies put the crystal 37 meV per atom above its competing phases of other formulas, so it is taken as level with them, which narrows the chemical potentials' range or fixes them.", "With the Fermi level less than 0.45 eV above the valence-band top its energy is below zero, so it would form until it had pushed the Fermi level back."]}, "run_times": {"this_property": ["Our DFT code, r²SCAN single point, 2 runs (6 atoms): 11 s (64 k-points) and 38 s (243 k-points) on 4 vCPUs (Intel Xeon).", "Our DFT code, r²SCAN single point with band energies, 3 runs (6 atoms): from 9 s (135 k-points, bands at 4 k-points) to 66 s (144 k-points, bands at 283 k-points) on 4 vCPUs, summing to 85 s.", "Our DFT code, HSE06 single point with band energies (6 atoms, 135 k-points, bands at 2 k-points): 62 s on 16 vCPUs (AMD EPYC).", "Our DFT code, r²SCAN DFPT Γ-point phonons, permittivity and Born charges with their ground state (6 atoms, 144 k-points, further k-points of its own for the field's response): 1.7 min on 4 vCPUs (AMD EPYC 9R45).", "pydefect, finite-size charge corrections, 18 runs: 2 to 3 s each on 4 vCPUs (AMD EPYC), summing to 43 s.", "Its runs, timed or not, include those on the perfect crystal, and any on an element, but not those behind its hull of competing phases."]}}